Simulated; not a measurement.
{"what": "The passage of one Hf atom through monolayer 1H-MoSe₂ with one Se vacancy in the upper face.", "series": ["Metals through monolayer 1H-MoSe₂ with one Se vacancy in the upper face (the metal changes)", "Hf through openings in monolayer 1H-MoSe₂ (the opening changes)", "Hf through sheets with one chalcogen vacancy in the upper face (the sheet changes)"], "method": "Plane-wave PAW DFT in our DFT code, with a smooth cutoff about 450 eV, Gaussian smearing of 0.01 eV, a dipole correction and a search for lower electronic states at each minimum and top. Structures, and every value that names no other method, are from r²SCAN+rVV10 on Γ alone, at its own lattice constant. The values of HSE06+rVV10, rev-vdW-DF2, RPBE are single points at those structures, and not their own minima or saddles. HSE06's rVV10 has our DFT code's own fitted damping. RPBE has no dispersion. Each value under energies includes the change that r²SCAN+rVV10 gave on a Γ-centred 3×3 k-mesh. The periodic cell is neutral, with one guest, and the sheet free-standing, with no substrate, metal film or field. Energies are static, with no zero-point or thermal terms, and with collinear spin and no spin–orbit coupling.", "search": "The learned potential PET-MAD-S 1.6 proposed the structures: it dropped the atom on up to ten spots of each face (or of one, where they're alike) and put it at 16 random places in the sheet, all within 2.5 Å of the defect's middle, and relaxed 14 ways through, of which 2 had their minima relaxed in DFT. The minima and tops given here were then relaxed in r²SCAN+rVV10, with every atom free and the cell fixed, the tops by a climbing elastic band. The atom was also dropped into the widest channel in r²SCAN+rVV10 itself. The path is the lowest over all those hops, which may be joined through copies by symmetry. Hops that looked far lower than the highest weren't climbed. No path was tried on which the atom stays behind in place of one of the sheet's, so a lower route may exist.", "lab_check": "The barriers are unchecked, as we found no measured one for a metal's passage through a known opening. Against related measurements, mostly on supported sheets or bulk crystals, r²SCAN+rVV10 missed two of our marks. Taking a top under the free atom's energy plus 0.3 eV as passable, it gave 4 of 5 reported outcomes (3 of them inferred with DFT's help), but not the only one that was blocked, Au at bilayer silica. For K on graphene it gave a binding 46% (0.46 eV) stronger, and a height just over 7% lower, than those on graphite, against marks of 25% and 7%. It met our marks on 6 bond lengths in graphene's holes (1.2% off on average; 4 are EXAFS fits of N-doped carbon powders) and on adatoms' sites and magnetism (5 of 6 right, but not Co's site).", "known_errors": "The search can miss a lower path or minimum. A second one, with other random starts and twice the effort, moved 5 of 58 random cases' barriers by over 0.1 eV: one down by 0.4 eV (53%), and four up by 8 to 14%. Another learned potential led DFT to a barrier over 0.1 eV lower in 2 of 27 (by 4 to 5%), and to such a deeper minimum in 1 of 28 (by 7% of its binding). Cells about twice as large moved 10 barriers by 0.05 eV on average (1.5% of their mean, but 45% of the smallest), and their binding energies by up to 7%, though the cases that depend most on the k-mesh weren't among them. In 4 cases VASP, on the same structures, differed by up to 0.02 eV in the barrier (at most 8%) and up to 0.13 eV in the binding energy (29% of that one).", "definitions": "A minimum counts if the guest has pulled none of the sheet's atoms from its place and lies within 3.3 Å of the defect's axis, or else only where no other was found. A landing is the lowest such one that an atom dropped from that side relaxed into, which can lie within the sheet, or at which the proposed paths stopped at over 2.2 Å from the middle on that side, if the way from there has the same top. A barrier is the path's top over that landing, so it leaves out the energy to get away again afterwards. The binding energy is the free atom's and the empty sheet's, less that of the deepest minimum that counts, which needn't lie on the path. A height is over the sheet's middle plane, as that lies about the atom. The solid metal is hcp Hf.", "empty_sheet": {"cell": "Mo27Se53", "unstrained_lattice_constant_A": 3.304, "faces_are_alike": false, "widest_straight_channel_radius_to_the_nuclei_A": 1.83, "cell_moment_muB": {"r²SCAN+rVV10": 0.0, "HSE06+rVV10": 0.0, "rev-vdW-DF2": 0.0, "RPBE": 0.0}, "highest_filled_and_lowest_empty_level_from_the_upper_vacuum_eV": {"r²SCAN+rVV10": [-5.6, -4.42], "HSE06+rVV10": [-5.84, -4.23]}, "about": "This is the lowest form that was found from starts near the plain cut. One whose atoms have hopped to other sites could be lower.", "largest_move_as_the_opening_relaxed_A": 0.16}, "free_atom_moment_muB": {"r²SCAN+rVV10": 2.0, "HSE06+rVV10": 2.0, "rev-vdW-DF2": 2.0, "RPBE": 2.0}, "outcome": "On the way from below the atom meets a trap, out of which it has to climb about 1.6 eV in r²SCAN+rVV10, more than the barrier from that side. The highest hop stays outside the sheet, on one face, so the crossing itself is easier than the barrier. A negative barrier means that those single points put the top's structure under the landing's, so that they show no barrier at that structure. In r²SCAN+rVV10 the cell's moment is 0 μB at the upper landing and 2 at the top, so the barrier assumes that the spin changes freely on the way. In r²SCAN+rVV10 the opening holds the atom 4.6 eV more tightly than the perfect sheet does, so getting away costs more than passing.", "energies": {"barrier_from_above_eV": {"r²SCAN+rVV10": 4.17, "HSE06+rVV10": 4.26, "rev-vdW-DF2": 4.24, "RPBE": 4.07}, "barrier_from_below_eV": {"r²SCAN+rVV10": 0.09, "HSE06+rVV10": 0.05, "rev-vdW-DF2": -0.05, "RPBE": -0.05}, "binding_energy_eV": {"r²SCAN+rVV10": 6.9, "HSE06+rVV10": 7.21, "rev-vdW-DF2": 6.64, "RPBE": 5.77}, "top_over_the_free_atom_eV": {"r²SCAN+rVV10": -2.73, "HSE06+rVV10": -2.95, "rev-vdW-DF2": -2.4, "RPBE": -1.7}, "deepest_minimum_over_the_solid_metal_eV": {"r²SCAN+rVV10": -0.22}, "top_over_the_solid_metal_eV": {"r²SCAN+rVV10": 3.95}, "deepest_minimum_over_an_adatom_on_the_perfect_sheet_eV": {"r²SCAN+rVV10": -4.59, "HSE06+rVV10": -5.0, "rev-vdW-DF2": -4.54, "RPBE": -4.3}, "top_over_an_adatom_on_the_perfect_sheet_eV": {"r²SCAN+rVV10": -0.41, "HSE06+rVV10": -0.74, "rev-vdW-DF2": -0.29, "RPBE": -0.22}}, "agreement": {"barrier_from_above": "The 4 functionals span 0.19 eV (5% of r²SCAN+rVV10's value), and agree on the sign.", "binding_energy": "The 4 functionals span 1.44 eV (21% of r²SCAN+rVV10's value), and agree on the sign.", "top_over_the_free_atom": "The 4 functionals span 1.25 eV (46% of r²SCAN+rVV10's value), and agree on the sign."}, "rates": {"about": "log₁₀ of the passages a second of an atom at the upper landing, by Arrhenius's law with an assumed, and not calculated, attempt frequency of 10¹³ per second. It leaves out getting away on the far side, and the atom's leaving by easier ways.", "at_100_C": {"r²SCAN+rVV10": -43.3, "HSE06+rVV10": -44.5, "rev-vdW-DF2": -44.3, "RPBE": -42.0, "spread_in_decades": 2.6}, "at_400_C": {"r²SCAN+rVV10": -18.2, "HSE06+rVV10": -18.9, "rev-vdW-DF2": -18.7, "RPBE": -17.5, "spread_in_decades": 1.4}}, "landing_from_above": {"height_A": 1.92, "nearest_neighbours_A": {"Mo": [2.69, 2.69, 2.69]}, "guest_hirshfeld_moment_muB": 0.0, "guest_bader_charge_e": 1.27, "largest_move_of_a_sheet_atom_A": 0.11, "cell_moment_muB": {"r²SCAN+rVV10": 0.0, "HSE06+rVV10": 0.0, "rev-vdW-DF2": 0.0, "RPBE": 0.0}, "highest_filled_and_lowest_empty_level_from_the_upper_vacuum_eV": {"r²SCAN+rVV10": [-5.15, -3.79], "HSE06+rVV10": [-5.42, -3.64]}}, "landing_from_below": {"height_A": -2.91, "nearest_neighbours_A": {"Se": [2.43, 2.46, 2.46], "Mo": [3.4, 3.4, 3.48]}, "guest_hirshfeld_moment_muB": 1.12, "guest_bader_charge_e": 1.34, "largest_move_of_a_sheet_atom_A": 0.27, "cell_moment_muB": {"r²SCAN+rVV10": 4.0, "HSE06+rVV10": 4.0, "rev-vdW-DF2": 4.0, "RPBE": 4.0}, "highest_filled_and_lowest_empty_level_from_the_upper_vacuum_eV": {"r²SCAN+rVV10": [-4.88, -4.43], "HSE06+rVV10": [-5.07, -4.29]}}, "top_of_the_path": {"height_A": -2.71, "nearest_neighbours_A": {"Se": [2.38, 2.44, 2.49], "Mo": [3.18, 3.25, 3.4]}, "guest_hirshfeld_moment_muB": 0.62, "guest_bader_charge_e": 1.42, "sheet_bonds_opened": ["Mo–Se from 2.53 to 3.20 Å"], "largest_move_of_a_sheet_atom_A": 0.75, "cell_moment_muB": {"r²SCAN+rVV10": 2.0, "HSE06+rVV10": 2.0, "rev-vdW-DF2": 2.0, "RPBE": 2.0}, "highest_filled_and_lowest_empty_level_from_the_upper_vacuum_eV": {"r²SCAN+rVV10": [-4.84, -4.36], "HSE06+rVV10": [-5.1, -4.2]}, "energy_of_bending_the_sheet_alone_eV": 2.02}, "path": {"about": "From above to below, in r²SCAN+rVV10, without the finer mesh. Energies count from the landing from above, and the images' include the smearing's entropy.", "steps": [{"minimum_eV": 0.0, "height_A": 1.92, "nearest_neighbours_A": {"Mo": [2.69, 2.69, 2.69]}}, {"hop": "climbed", "top_eV": 3.03, "images_height_A": [1.92, 1.97, 1.8, 1.28, 1.15, 1.07], "images_eV": [0.0, 0.86, 2.21, 2.79, 3.03, 3.03], "images_cell_moment_muB": [0.0, 0.0, 0.0, 0.0, 2.0, 2.0]}, {"minimum_eV": 3.03, "height_A": 1.07, "nearest_neighbours_A": {"Se": [2.57, 2.77, 2.85, 2.95, 3.13], "Mo": [2.62, 2.73, 2.97, 3.2]}}, {"hop": "climbed", "top_eV": 3.54, "images_height_A": [1.07, 1.3, 1.31, 0.72, 0.12], "images_eV": [3.03, 2.94, 2.82, 3.54, 3.07], "images_cell_moment_muB": [2.0, 2.0, 0.0, 2.0, 0.0], "its_dips_relaxed": [{"minimum_eV": 2.78, "height_A": 1.3, "nearest_neighbours_A": {"Se": [2.5, 2.7, 2.72, 2.72], "Mo": [2.59, 2.9, 2.92]}}]}, {"minimum_eV": 3.07, "height_A": 0.12, "nearest_neighbours_A": {"Se": [2.51, 2.53, 2.84, 2.85, 3.03], "Mo": [2.55, 2.57, 2.85, 3.34]}}, {"hop": "climbed", "top_eV": 3.73, "images_height_A": [0.12, -0.06, -0.34, -0.72, -1.17, -1.22], "images_eV": [3.07, 3.21, 3.49, 3.74, 3.13, 2.68], "images_cell_moment_muB": [0.0, 0.0, 0.0, 0.0, 0.0, 0.0]}, {"minimum_eV": 2.68, "height_A": -1.22, "nearest_neighbours_A": {"Se": [2.43, 2.55, 2.63, 2.79, 2.9], "Mo": [2.73, 2.91, 3.25, 3.27]}}, {"hop": "climbed", "top_eV": 2.83, "images_height_A": [-1.22, -1.35, -2.0, -2.18, -2.23], "images_eV": [2.68, 2.83, 2.27, 2.17, 2.1], "images_cell_moment_muB": [0.0, 0.0, 0.0, 0.0, 0.0]}, {"minimum_eV": 2.1, "height_A": -2.23, "nearest_neighbours_A": {"Se": [2.36, 2.67, 2.76], "Mo": [2.8, 2.87, 3.38]}}, {"hop": "climbed", "top_eV": 4.14, "images_height_A": [-2.23, -2.1, -2.04, -2.71, -2.91], "images_eV": [2.1, 2.3, 3.65, 4.14, 4.06], "images_cell_moment_muB": [0.0, 0.0, 0.0, 2.0, 4.0]}, {"minimum_eV": 4.06, "height_A": -2.91, "nearest_neighbours_A": {"Se": [2.43, 2.46, 2.46], "Mo": [3.4, 3.4, 3.48]}}], "crosses_this_far_from_the_axis_A": 2.0, "higher_paths_tops_eV": [4.46]}, "structures": {"about": "Cartesian positions in Å, from r²SCAN+rVV10, of the guest and of 24 of the sheet's atoms about its way.", "cell": [[14.866, 8.583, 0.0], [-14.866, 8.583, 0.0], [0.0, 0.0, 17.0]], "empty": ["Mo 3.26 -1.88 -0.04", "Mo 1.57 0.90 -0.10", "Se 3.19 0.00 1.62", "Se 3.29 0.02 -1.70", "Mo -1.57 0.90 -0.10", "Se 0.00 0.00 -1.81", "Se -1.60 2.76 1.62", "Se -1.66 2.84 -1.70", "Mo 0.00 3.77 -0.04", "Se 1.60 2.76 1.62", "Se 1.66 2.84 -1.70", "Mo -1.64 -4.75 0.00", "Mo -3.26 -1.88 -0.04", "Se -1.59 -2.76 1.62", "Se -1.63 -2.86 -1.70", "Mo 1.64 -4.75 0.00", "Mo 0.00 -1.81 -0.10", "Se 1.59 -2.76 1.62", "Se 1.63 -2.86 -1.70", "Se -4.91 -2.83 1.65", "Se -4.95 -2.86 -1.65", "Mo -4.93 0.95 0.00", "Se -3.19 0.00 1.62", "Se -3.29 0.02 -1.70"], "landing_from_above": ["Hf 0.00 -0.01 1.74", "Mo 3.30 -1.91 -0.05", "Mo 1.63 0.94 -0.18", "Se 3.17 -0.01 1.61", "Se 3.36 -0.04 -1.74", "Mo -1.63 0.94 -0.18", "Se 0.00 0.00 -1.87", "Se -1.58 2.76 1.61", "Se -1.65 2.93 -1.74", "Mo 0.00 3.82 -0.05", "Se 1.58 2.76 1.61", "Se 1.65 2.93 -1.74", "Mo -1.64 -4.73 0.00", "Mo -3.30 -1.91 -0.05", "Se -1.60 -2.74 1.61", "Se -1.71 -2.89 -1.74", "Mo 1.64 -4.74 0.00", "Mo 0.00 -1.88 -0.18", "Se 1.60 -2.74 1.61", "Se 1.71 -2.89 -1.74", "Se -4.93 -2.85 1.66", "Se -4.99 -2.88 -1.65", "Mo -4.92 0.94 0.00", "Se -3.17 -0.01 1.61", "Se -3.36 -0.04 -1.74"], "landing_from_below": ["Hf -1.67 -0.96 -3.09", "Mo 3.30 -1.89 -0.05", "Mo 1.67 0.97 -0.16", "Se 3.19 0.01 1.61", "Se 3.40 0.01 -1.71", "Mo -1.65 0.94 -0.26", "Se 0.16 0.09 -1.88", "Se -1.58 2.70 1.55", "Se -1.66 2.95 -1.76", "Mo 0.01 3.81 -0.05", "Se 1.61 2.76 1.61", "Se 1.71 2.94 -1.71", "Mo -1.65 -4.83 -0.01", "Mo -3.30 -1.90 -0.15", "Se -1.60 -2.76 1.49", "Se -1.65 -3.09 -1.84", "Mo 1.64 -4.75 -0.01", "Mo -0.01 -1.90 -0.26", "Se 1.55 -2.72 1.55", "Se 1.73 -2.91 -1.76", "Se -4.88 -2.82 1.59", "Se -5.02 -2.90 -1.70", "Mo -5.01 0.98 -0.01", "Se -3.20 -0.01 1.49", "Se -3.50 0.12 -1.84"], "top_of_the_path": ["Hf -1.83 -1.13 -2.91", "Mo 3.29 -1.89 -0.05", "Mo 1.65 0.96 -0.16", "Se 3.18 0.01 1.60", "Se 3.37 0.01 -1.72", "Mo -1.69 0.93 -0.21", "Se 0.08 0.07 -1.85", "Se -1.59 2.71 1.58", "Se -1.67 2.94 -1.72", "Mo 0.01 3.80 -0.02", "Se 1.61 2.75 1.61", "Se 1.69 2.93 -1.71", "Mo -1.64 -4.82 -0.10", "Mo -3.25 -1.75 -0.14", "Se -1.61 -2.77 1.42", "Se -1.43 -3.37 -2.21", "Mo 1.65 -4.76 -0.02", "Mo -0.04 -1.97 -0.34", "Se 1.52 -2.73 1.52", "Se 1.76 -2.93 -1.78", "Se -4.84 -2.82 1.57", "Se -4.96 -2.84 -1.68", "Mo -5.02 1.00 0.02", "Se -3.22 0.03 1.57", "Se -3.53 0.24 -1.81"]}, "run_times": ["relaxation with r²SCAN+rVV10 in our DFT code (3 atoms): 7 s on 8 vCPUs (AMD EPYC).", "starting structures, relaxed by the learned potential PET-MAD-S 1.6 (80 atoms): 46 s on 4 vCPUs (AMD EPYC).", "r²SCAN+rVV10 relaxations in our DFT code, with searches for lower electronic states, 27 runs (80 to 81 atoms): 147 to 3,162 s each on 16 vCPUs (AMD EPYC, AMD EPYC 9755, Intel Xeon).", "a search for resting places and paths, by the learned potential PET-MAD-S 1.6 (81 atoms): 1,656 s on 8 vCPUs (AMD EPYC).", "r²SCAN+rVV10 climbing elastic band in our DFT code, with a search for lower electronic states at its top, 10 runs (81 atoms): 1,192 to 5,403 s each on 16 vCPUs (AMD EPYC, AMD EPYC 9755, Intel Xeon).", "single points in our DFT code, with searches for lower electronic states, by r²SCAN+rVV10, rev-vdW-DF2, RPBE, 5 runs (1 to 81 atoms): 75 to 3,798 s each on 16 vCPUs (AMD EPYC, Intel Xeon).", "HSE06+rVV10 single point in our DFT code, started from r²SCAN+rVV10's, with searches for lower electronic states, 3 runs (81 atoms): 2,116 to 8,678 s each on 16 vCPUs (Intel Xeon).", "single points in our DFT code, with searches for lower electronic states, by r²SCAN+rVV10 (80 atoms): 306 s on 16 vCPUs (Intel Xeon).", "HSE06+rVV10 single point in our DFT code, started from r²SCAN+rVV10's, with searches for lower electronic states (1 atoms): 18 s on one H200.", "HSE06+rVV10 single point in our DFT code, started from r²SCAN+rVV10's, with searches for lower electronic states (80 atoms): 50 s on one H100.", "r²SCAN+rVV10 relaxation of the solid metal in our DFT code (2 atoms): 29 s on 8 vCPUs (AMD EPYC)."]}